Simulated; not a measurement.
{"formula": "Ba3Bi4", "space_group": "Fdd2", "property": "refractive index and optical absorption", "method": {"name": "r²SCAN with spin–orbit coupling, by independent particles, with the shift that would give HSE06's gap without the coupling, and without excitons, local fields or phonons", "program": "dft", "known_error": "In our tests it missed 15 measured gaps of compounds of Tl, Pb or Bi by 0.4 eV on average, mostly too low, and eight refractive indices were 4% too high."}, "notes": ["Each transition is smeared by 0.1 eV, which limits how well an onset is placed.", "The remaining notes are on the crystal's structure and ground state.", "Without spin–orbit coupling, the gap in r²SCAN+rVV10 of a compound of Pb, Bi or Po can be far wider than the real one, as it is in PbTe and Bi₂Te₃.", "With spin–orbit coupling a gap in r²SCAN+rVV10 is usually too narrow, so it needn't be nearer the real one than the gap without."], "caution": "Some of these results are doubtful; see the notes after them.", "structure": {"cell": {"a": 16.845, "b": 20.447, "c": 6.748}, "sites": [["Ba", "8a", 0, 0, 0], ["Ba", "16b", 0.0069, 0.1648, 0.4513], ["Bi", "16b", 0.0788, 0.3314, 0.4552], ["Bi", "16b", 0.0916, 0.4931, 0.0064]], "relaxed_in": "r²SCAN+rVV10", "starting_structure": "a guess, made by putting other elements into another crystal's structure, and relaxing or resizing it with learned potentials"}, "values": {"refractive_index_at_long_wavelengths": 4.21, "electronic_permittivity": 17.8, "refractive_index_at_589_nm": 2.89, "refractive_index_at_589_nm_by_polarisation": {"along a": 2.82, "along b": 3.02, "along c": 2.9}, "birefringence_at_long_wavelengths": 0.797, "birefringence_at_589_nm": 0.207, "abbe_number": null, "onset_of_direct_absorption_at_1_per_μm_eV": 0.46, "onset_above_band_gap_eV": 0.27, "onset_of_direct_absorption_at_10_per_μm_eV": 0.86, "direct_absorption_at_589_nm_per_μm": 37, "efficiency_of_an_ideal_solar_cell_0.5_μm_thick_by_direct_absorption_percent": 1.1}, "ground_state": {"method": "r²SCAN+rVV10", "program": "dft", "energy_above_hull_meV_per_atom": 21, "magnetic_order": "none"}, "notes_on_the_results": {"notes": ["Every transition is moved up by 0.16 eV, which without the coupling would make the least direct gap 0.62 eV, as in HSE06. The coupling narrows r²SCAN's least direct gap by 0.29 eV, to 0.17 eV, which the shift makes 0.33 eV. It narrows r²SCAN's band gap by 0.29 eV, and the same change turns the 0.48 eV in HSE06 into 0.19 eV.", "Some polarisation reaches 1 per μm at 0.42 eV, and at 0.54 eV all of them do, a spread of 0.11 eV. By axis, it is first reached at 0.46 eV along a, 0.42 eV along b and 0.54 eV along c.", "Up to 7 eV, the mean ε₂, smoothed, has peaks of 15 at 1.3 eV and 9.6 at 4.2 eV.", "Light of 589 nm lies above the direct gap, so the index there is the real part of a complex one, which we haven't tested and which can change fast with the wavelength. The mean index doesn't rise from 656 nm to 486, where it is 3.03 and 2.77, so it has no Abbe number.", "Sunlight (AM1.5G) offers 69.0 mA/cm² above the band gap of 0.19 eV, of which a film 500 nm thick on a mirror, with no reflection at its front, absorbs 66.4 by direct transitions. With only the radiative loss of a perfect absorber with that gap, a film's efficiency would be 1.1%.", "Without the coupling, by the same functional and shift, absorption would reach 1 per μm at 0.71 eV, which is 0.23 eV above its band gap of 0.48 eV; at 589 nm the absorption would be 27 per μm and the index 3.34; a film's efficiency would be 12.2%.", "The coupling could be strong enough here to have inverted the bands, which this crystal's symmetry wouldn't show. If it has, this isn't an ordinary insulator's spectrum.", "The remaining notes are on the crystal's structure and ground state.", "Another structure of this formula, one from Alexandria in space group Cmcm, lies 7 meV per atom below the crystal."]}, "run_times": {"this_property": ["r²SCAN single point, 2 runs (14 atoms): 34 s (24 k-points) and 73 s (81 k-points) on 4 vCPUs (Intel Xeon).", "r²SCAN single point with band energies, 2 runs (14 atoms, 45 k-points): 40 s (bands at 24 k-points) and 56 s (bands at 45 k-points) on 16 vCPUs (AMD EPYC).", "r²SCAN single point with band energies (14 atoms, 45 k-points, bands at 15 k-points): 87 s on 4 vCPUs (Intel Xeon).", "HSE06 single point with band energies, 2 runs (14 atoms, 24 k-points): 2.9 min (bands at 2 k-points) and 3.9 min (bands at 4 k-points) on 32 vCPUs.", "r²SCAN+SOC single point with band energies (14 atoms, 24 k-points, with a search for the band edges over many further k-points): 17 min on 16 vCPUs (Intel Xeon).", "r²SCAN+SOC ground state and band symmetries (14 atoms, 4×4×4 k-mesh): 7.9 min on 16 vCPUs (Intel Xeon).", "r²SCAN+SOC single point with independent-particle optics (14 atoms, 81 k-points, 648-point k-mesh for the optics, 254 empty bands): 38 min on 32 vCPUs (AMD EPYC).", "r²SCAN single point with independent-particle optics (14 atoms, 81 k-points, 648-point k-mesh for the optics, 127 empty bands): 5.1 min on 16 vCPUs (AMD EPYC).", "r²SCAN single point with independent-particle optics (14 atoms, 81 k-points, 127 empty bands): 24 min on 4 vCPUs (AMD EPYC).", "Together these used 34 vCPU-hours."]}}